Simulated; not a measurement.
{"material": "amorphous BeSiO₃ on 4H-SiC", "family": "amorphous insulators on GaN and silicon carbide", "design": {"channel": "4H-SiC", "host": "Be", "guest": "Si", "share": 0.5, "nitrogen": 0}, "what": "one periodic stack of amorphous BeSiO₃ and 4H-SiC(0001), with two interfaces", "formula": "Be24C120H24O84Si144", "method": "Quenched from the melt with the learned potential PET-MAD, and partly relaxed in r²SCAN with the channel's inner planes held. The barriers use this stack's line-up, HSE06 edges for the channel, and dielectric-dependent PBE0 edges for the vibrating glass. The channel is two mirrored halves, whose backs are capped with hydrogen and face each other across a gap.", "check_against_measurements": {"summary": "Barriers for holes were compared with 18 photoemission values from three groups, mostly of simple oxides on GaN. A change of insulator within one group's values was 0.63 eV off, against 1.03 eV for predicting no change, but among the metal oxides alone it was hardly better than predicting no change. Barriers for electrons failed the same check (1.6 eV off, no better than no change), and oxynitrides, the interface's own dipole and the other properties are unchecked.", "properties": {"barrier for holes": {"bar": "missed, with an error in a change of 0.63 eV, where 0.5 was allowed and predicting no change gives 1.03", "least_change_taken_as_resolved": "0.65 eV"}}, "failed": {"barrier for electrons": "an error in a change of 1.63 eV, against a bar of 0.50 and 1.60 for predicting no change"}}, "known_limit": "Against 12 measured cases on GaN and SiC, ten of this method's conduction edges were within about 0.8 eV, as often high as low. MgO's was about 3 eV too low, and that of an oxide of Al and Ti 1.5 eV too high. So a change in the barrier for electrons between insulators was no better than predicting none.", "caveats": ["By our own rule, a cell is partly crystallised if its cations' strongest Bragg peak is over half a perfect crystal's. Glassy ones have 0.15 to 0.4 of it, and some lie between.", "The hybrid's gaps of these glasses can miss those of real films by about 2 eV either way. Silica's is 9.9 eV against a measured 8.9 (Afanas'ev and Stesmans, 2000), and MgO's barriers on GaN are 2.3 eV for holes and 0.1 for electrons, against a measured 1.2 and 2.8 (Supardan and colleagues, 2019)."], "against_photoemission": "This very pair wasn't compared. In the check's SiO₂ on 4H-SiC, the insulator's conduction edge over the channel's valence edge is 0.13 eV above one group's measured value, and the barrier for holes is 0.88 eV above one group's measured value. This design may miss by another amount.", "quench_ps": 13.8, "partly_crystallised": false, "strongest_bragg_peak_of_the_cations": 0.174, "barriers_ev": {"electrons": 2.717, "holes": 3.129}, "r2scan_gap_at_one_k_point_ev": 1.998, "largest_force_left_ev_angstrom": 0.069, "structure_from_learned_potential": {"lattice_angstrom": [[9.228, 5.328, 0.0], [-9.228, 5.328, 0.0], [0.0, 0.0, 46.71]], "sites_fractional": [["Si", 0.9968, 0.5074, 0.5862], ["Si", 0.1735, 0.8433, 0.5876], ["Si", 0.9956, 0.0117, 0.5891], ["Si", 0.1673, 0.3465, 0.5881], ["Si", 0.332, 0.6739, 0.5883], ["Si", 0.3302, 0.1696, 0.5875], ["Si", 0.5105, 0.5085, 0.588], ["Si", 0.6637, 0.8363, 0.585], ["Si", 0.5045, 0.0115, 0.5859], ["Si", 0.671, 0.3427, 0.5848], ["Si", 0.8373, 0.6794, 0.5838], ["Si", 0.83, 0.1718, 0.586], ["C", 0.1653, 0.673, 0.5737], ["C", 0.3358, 0.0074, 0.5731], ["C", 0.1649, 0.1754, 0.5752], ["C", 0.3393, 0.5077, 0.5751], ["C", 0.4973, 0.8396, 0.5734], ["C", 0.4984, 0.3365, 0.5743], ["C", 0.6677, 0.6718, 0.5715], ["C", 0.8321, 0.0055, 0.5731], ["C", 0.6684, 0.1744, 0.5717], ["C", 0.8358, 0.5104, 0.5717], ["C", 0.0068, 0.8479, 0.5745], ["C", 0.999, 0.3398, 0.5737], ["Si", 0.1664, 0.6679, 0.5331], ["Si", 0.3337, 0.0011, 0.5328], ["Si", 0.1659, 0.1682, 0.5337], ["Si", 0.3348, 0.5014, 0.5338], ["Si", 0.4988, 0.834, 0.533], ["Si", 0.499, 0.3336, 0.5332], ["Si", 0.666, 0.6667, 0.5321], ["Si", 0.8336, 0.001, 0.5328], ["Si", 0.6669, 0.1676, 0.5321], ["Si", 0.8342, 0.5016, 0.532], ["Si", 0.0018, 0.8368, 0.5332], ["Si", 0.9998, 0.3343, 0.533], ["C", 0.1667, 0.5, 0.5194], ["C", 0.3333, 0.8333, 0.5194], ["C", 0.1667, 1.0, 0.5194], ["C", 0.3333, 0.3333, 0.5194], ["C", 0.5, 0.6667, 0.5194], ["C", 0.5, 0.1667, 0.5194], ["C", 0.6667, 0.5, 0.5194], ["C", 0.8333, 0.8333, 0.5194], ["C", 0.6667, 1.0, 0.5194], ["C", 0.8333, 0.3333, 0.5194], ["C", 0.0, 0.6667, 0.5194], ["C", 0.0, 0.1667, 0.5194], ["Si", 0.1667, 0.5, 0.4789], ["Si", 0.3333, 0.8333, 0.4789], ["Si", 0.1667, 1.0, 0.4789], ["Si", 0.3333, 0.3333, 0.4789], ["Si", 0.5, 0.6667, 0.4789], ["Si", 0.5, 0.1667, 0.4789], ["Si", 0.6667, 0.5, 0.4789], ["Si", 0.8333, 0.8333, 0.4789], ["Si", 0.6667, 1.0, 0.4789], ["Si", 0.8333, 0.3333, 0.4789], ["Si", 0.0, 0.6667, 0.4789], ["Si", 0.0, 0.1667, 0.4789], ["C", 0.1667, 0.6667, 0.4654], ["C", 0.3333, 0.0, 0.4654], ["C", 0.1667, 0.1667, 0.4654], ["C", 0.3333, 0.5, 0.4654], ["C", 0.5, 0.8333, 0.4654], ["C", 0.5, 0.3333, 0.4654], ["C", 0.6667, 0.6667, 0.4654], ["C", 0.8333, 0.0, 0.4654], ["C", 0.6667, 0.1667, 0.4654], ["C", 0.8333, 0.5, 0.4654], ["C", 0.0, 0.8333, 0.4654], ["C", 0.0, 0.3333, 0.4654], ["Si", 0.1667, 0.6667, 0.425], ["Si", 0.3333, 0.0, 0.425], ["Si", 0.1667, 0.1667, 0.425], ["Si", 0.3333, 0.5, 0.425], ["Si", 0.5, 0.8333, 0.425], ["Si", 0.5, 0.3333, 0.425], ["Si", 0.6667, 0.6667, 0.425], ["Si", 0.8333, 0.0, 0.425], ["Si", 0.6667, 0.1667, 0.425], ["Si", 0.8333, 0.5, 0.425], ["Si", 0.0, 0.8333, 0.425], ["Si", 0.0, 0.3333, 0.425], ["C", 1.0, 0.5, 0.4116], ["C", 0.1667, 0.8333, 0.4116], ["C", 0.0, 0.0, 0.4116], ["C", 0.1667, 0.3333, 0.4116], ["C", 0.3333, 0.6667, 0.4116], ["C", 0.3333, 0.1667, 0.4116], ["C", 0.5, 0.5, 0.4116], ["C", 0.6667, 0.8333, 0.4116], ["C", 0.5, 1.0, 0.4116], ["C", 0.6667, 0.3333, 0.4116], ["C", 0.8333, 0.6667, 0.4116], ["C", 0.8333, 0.1667, 0.4116], ["Si", 1.0, 0.5, 0.3711], ["Si", 0.1667, 0.8333, 0.3711], ["Si", 0.0, 0.0, 0.3711], ["Si", 0.1667, 0.3333, 0.3711], ["Si", 0.3333, 0.6667, 0.3711], ["Si", 0.3333, 0.1667, 0.3711], ["Si", 0.5, 0.5, 0.3711], ["Si", 0.6667, 0.8333, 0.3711], ["Si", 0.5, 1.0, 0.3711], ["Si", 0.6667, 0.3333, 0.3711], ["Si", 0.8333, 0.6667, 0.3711], ["Si", 0.8333, 0.1667, 0.3711], ["C", 0.1667, 0.6667, 0.3576], ["C", 0.3333, 0.0, 0.3576], ["C", 0.1667, 0.1667, 0.3576], ["C", 0.3333, 0.5, 0.3576], ["C", 0.5, 0.8333, 0.3576], ["C", 0.5, 0.3333, 0.3576], ["C", 0.6667, 0.6667, 0.3576], ["C", 0.8333, 0.0, 0.3576], ["C", 0.6667, 0.1667, 0.3576], ["C", 0.8333, 0.5, 0.3576], ["C", 0.0, 0.8333, 0.3576], ["C", 0.0, 0.3333, 0.3576], ["H", 0.1667, 0.6667, 0.3347], ["H", 0.3333, 0.0, 0.3347], ["H", 0.1667, 0.1667, 0.3347], ["H", 0.3333, 0.5, 0.3347], ["H", 0.5, 0.8333, 0.3347], ["H", 0.5, 0.3333, 0.3347], ["H", 0.6667, 0.6667, 0.3347], ["H", 0.8333, 0.0, 0.3347], ["H", 0.6667, 0.1667, 0.3347], ["H", 0.8333, 0.5, 0.3347], ["H", 0.0, 0.8333, 0.3347], ["H", 0.0, 0.3333, 0.3347], ["Si", 0.0016, 0.4941, 0.999], ["Si", 0.173, 0.8331, 0.9988], ["Si", 0.0001, 0.9973, 0.0069], ["Si", 0.1653, 0.3332, 0.9997], ["Si", 0.3384, 0.6632, 0.9993], ["Si", 0.3356, 0.1647, 0.0012], ["Si", 0.497, 0.4944, 0.0011], ["Si", 0.6661, 0.8322, 1.0], ["Si", 0.5005, 0.9984, 0.0005], ["Si", 0.6627, 0.3315, 0.9997], ["Si", 0.8371, 0.6594, 0.9962], ["Si", 0.8327, 0.1665, 0.0007], ["C", 0.1692, 0.6645, 0.0124], ["C", 0.3339, 0.9989, 0.014], ["C", 0.167, 0.1653, 0.0131], ["C", 0.3332, 0.4962, 0.0142], ["C", 0.5015, 0.8317, 0.0139], ["C", 0.4994, 0.3318, 0.015], ["C", 0.6694, 0.664, 0.011], ["C", 0.8332, 0.9982, 0.014], ["C", 0.6669, 0.1672, 0.0135], ["C", 0.8341, 0.4969, 0.0122], ["C", 0.0002, 0.8289, 0.0118], ["C", 0.9992, 0.3291, 0.0143], ["Si", 0.1677, 0.6663, 0.0531], ["Si", 0.3338, 0.9996, 0.054], ["Si", 0.1672, 0.1673, 0.0545], ["Si", 0.3331, 0.4997, 0.0541], ["Si", 0.4997, 0.8327, 0.0539], ["Si", 0.5002, 0.3331, 0.0546], ["Si", 0.6672, 0.6658, 0.053], ["Si", 0.8329, 1.0, 0.0548], ["Si", 0.6668, 0.1676, 0.0538], ["Si", 0.8332, 0.4994, 0.0531], ["Si", 0.9996, 0.8313, 0.0539], ["Si", 0.9998, 0.3333, 0.054], ["C", 0.1667, 0.5, 0.0673], ["C", 0.3333, 0.8333, 0.0673], ["C", 0.1667, 1.0, 0.0673], ["C", 0.3333, 0.3333, 0.0673], ["C", 0.5, 0.6667, 0.0673], ["C", 0.5, 0.1667, 0.0673], ["C", 0.6667, 0.5, 0.0673], ["C", 0.8333, 0.8333, 0.0673], ["C", 0.6667, 1.0, 0.0673], ["C", 0.8333, 0.3333, 0.0673], ["C", 0.0, 0.6667, 0.0673], ["C", 0.0, 0.1667, 0.0673], ["Si", 0.1667, 0.5, 0.1078], ["Si", 0.3333, 0.8333, 0.1078], ["Si", 0.1667, 1.0, 0.1078], ["Si", 0.3333, 0.3333, 0.1078], ["Si", 0.5, 0.6667, 0.1078], ["Si", 0.5, 0.1667, 0.1078], ["Si", 0.6667, 0.5, 0.1078], ["Si", 0.8333, 0.8333, 0.1078], ["Si", 0.6667, 1.0, 0.1078], ["Si", 0.8333, 0.3333, 0.1078], ["Si", 0.0, 0.6667, 0.1078], ["Si", 0.0, 0.1667, 0.1078], ["C", 0.1667, 0.6667, 0.1213], ["C", 0.3333, 0.0, 0.1213], ["C", 0.1667, 0.1667, 0.1213], ["C", 0.3333, 0.5, 0.1213], ["C", 0.5, 0.8333, 0.1213], ["C", 0.5, 0.3333, 0.1213], ["C", 0.6667, 0.6667, 0.1213], ["C", 0.8333, 0.0, 0.1213], ["C", 0.6667, 0.1667, 0.1213], ["C", 0.8333, 0.5, 0.1213], ["C", 0.0, 0.8333, 0.1213], ["C", 0.0, 0.3333, 0.1213], ["Si", 0.1667, 0.6667, 0.1617], ["Si", 0.3333, 0.0, 0.1617], ["Si", 0.1667, 0.1667, 0.1617], ["Si", 0.3333, 0.5, 0.1617], ["Si", 0.5, 0.8333, 0.1617], ["Si", 0.5, 0.3333, 0.1617], ["Si", 0.6667, 0.6667, 0.1617], ["Si", 0.8333, 0.0, 0.1617], ["Si", 0.6667, 0.1667, 0.1617], ["Si", 0.8333, 0.5, 0.1617], ["Si", 0.0, 0.8333, 0.1617], ["Si", 0.0, 0.3333, 0.1617], ["C", 1.0, 0.5, 0.1751], ["C", 0.1667, 0.8333, 0.1751], ["C", 0.0, 0.0, 0.1751], ["C", 0.1667, 0.3333, 0.1751], ["C", 0.3333, 0.6667, 0.1751], ["C", 0.3333, 0.1667, 0.1751], ["C", 0.5, 0.5, 0.1751], ["C", 0.6667, 0.8333, 0.1751], ["C", 0.5, 1.0, 0.1751], ["C", 0.6667, 0.3333, 0.1751], ["C", 0.8333, 0.6667, 0.1751], ["C", 0.8333, 0.1667, 0.1751], ["Si", 1.0, 0.5, 0.2156], ["Si", 0.1667, 0.8333, 0.2156], ["Si", 0.0, 0.0, 0.2156], ["Si", 0.1667, 0.3333, 0.2156], ["Si", 0.3333, 0.6667, 0.2156], ["Si", 0.3333, 0.1667, 0.2156], ["Si", 0.5, 0.5, 0.2156], ["Si", 0.6667, 0.8333, 0.2156], ["Si", 0.5, 1.0, 0.2156], ["Si", 0.6667, 0.3333, 0.2156], ["Si", 0.8333, 0.6667, 0.2156], ["Si", 0.8333, 0.1667, 0.2156], ["C", 0.1667, 0.6667, 0.2291], ["C", 0.3333, 0.0, 0.2291], ["C", 0.1667, 0.1667, 0.2291], ["C", 0.3333, 0.5, 0.2291], ["C", 0.5, 0.8333, 0.2291], ["C", 0.5, 0.3333, 0.2291], ["C", 0.6667, 0.6667, 0.2291], ["C", 0.8333, 0.0, 0.2291], ["C", 0.6667, 0.1667, 0.2291], ["C", 0.8333, 0.5, 0.2291], ["C", 0.0, 0.8333, 0.2291], ["C", 0.0, 0.3333, 0.2291], ["H", 0.1667, 0.6667, 0.252], ["H", 0.3333, 0.0, 0.252], ["H", 0.1667, 0.1667, 0.252], ["H", 0.3333, 0.5, 0.252], ["H", 0.5, 0.8333, 0.252], ["H", 0.5, 0.3333, 0.252], ["H", 0.6667, 0.6667, 0.252], ["H", 0.8333, 0.0, 0.252], ["H", 0.6667, 0.1667, 0.252], ["H", 0.8333, 0.5, 0.252], ["H", 0.0, 0.8333, 0.252], ["H", 0.0, 0.3333, 0.252], ["O", 0.1486, 0.4943, 0.6671], ["O", 0.8111, 0.4212, 0.7059], ["O", 0.5185, 0.3393, 0.8147], ["Si", 0.7982, 0.0213, 0.7093], ["O", 0.6947, 0.3738, 0.8604], ["Si", 0.4848, 0.3225, 0.9507], ["O", 0.0096, 0.1305, 0.7903], ["O", 0.802, 0.6434, 0.8108], ["Si", 0.7112, 0.2536, 0.6973], ["O", 0.1691, 0.5331, 0.7763], ["Si", 0.4105, 0.1783, 0.6946], ["O", 0.3466, 0.186, 0.9666], ["O", 0.7947, 0.5392, 0.6598], ["O", 0.9789, 0.4809, 0.8751], ["O", 0.807, 0.4836, 0.9129], ["O", 0.4639, 0.3069, 0.9177], ["O", 0.9789, 0.0313, 0.6245], ["Si", 0.254, 0.4488, 0.8984], ["O", 0.1354, 0.2632, 0.7456], ["Si", 0.2501, 0.0046, 0.6437], ["Si", 0.1654, 0.5881, 0.6964], ["Si", 0.9763, 0.1835, 0.7607], ["Be", 0.9406, 0.9289, 0.9094], ["Be", 0.8292, 0.442, 0.6364], ["O", 0.2869, 0.4119, 0.7069], ["O", 0.164, 0.3411, 0.9655], ["O", 0.2275, 0.2858, 0.8896], ["Si", 0.8037, 0.3902, 0.8844], ["Be", 0.0519, 0.7643, 0.778], ["Be", 0.4422, 0.461, 0.7], ["O", 0.81, 0.1643, 0.6211], ["Si", 0.8345, 0.8061, 0.8006], ["O", 0.522, 0.0375, 0.6209], ["O", 0.6427, 0.874, 0.712], ["O", 0.1562, 0.5999, 0.8298], ["Si", 0.6804, 0.0645, 0.8886], ["O", 0.9082, 0.0112, 0.9324], ["O", 0.8217, 0.1462, 0.966], ["O", 0.0994, 0.4854, 0.7247], ["O", 0.2963, 0.0714, 0.8853], ["O", 0.2826, 0.8187, 0.8663], ["Be", 0.6536, 0.8384, 0.6496], ["O", 0.1572, 0.3741, 0.6226], ["O", 0.3483, 0.8997, 0.9192], ["O", 0.3082, 0.1462, 0.6226], ["O", 0.8898, 0.7697, 0.9115], ["O", 0.6953, 0.3632, 0.6185], ["Si", 0.0154, 0.0482, 0.6588], ["Be", 0.0608, 0.5411, 0.9048], ["O", 0.6555, 0.8204, 0.6186], ["O", 0.7892, 0.167, 0.7075], ["Si", 0.2297, 0.6666, 0.798], ["O", 0.0553, 0.6522, 0.6907], ["O", 0.552, 0.5188, 0.6233], ["Si", 0.9294, 0.1151, 0.8205], ["O", 0.7353, 0.9755, 0.8709], ["O", 0.5025, 0.9999, 0.9667], ["O", 0.9491, 0.5865, 0.7682], ["Be", 0.2596, 0.2164, 0.744], ["O", 0.5437, 0.6152, 0.7094], ["O", 0.3692, 0.0573, 0.6696], ["Si", 0.506, 0.6902, 0.7847], ["Be", 0.09, 0.4803, 0.853], ["O", 0.4563, 0.5223, 0.7882], ["Be", 0.0868, 0.4099, 0.9499], ["O", 0.6319, 0.3348, 0.9651], ["O", 0.1769, 0.8428, 0.965], ["O", 0.242, 0.5343, 0.8701], ["O", 0.3027, 0.6627, 0.6223], ["O", 0.3609, 0.6527, 0.9653], ["O", 0.8281, 0.6838, 0.7072], ["Be", 0.7024, 0.697, 0.6968], ["O", 0.2653, 0.1487, 0.7134], ["O", 0.3407, 0.703, 0.7023], ["Si", 0.4882, 0.73, 0.7191], ["Be", 0.1563, 0.5426, 0.6336], ["Si", 0.8993, 0.6448, 0.9274], ["Be", 0.2444, 0.2625, 0.6933], ["Si", 0.7699, 0.0019, 0.9461], ["O", 0.5498, 0.1896, 0.7107], ["O", 0.6795, 0.8541, 0.9653], ["O", 0.657, 0.4733, 0.7674], ["O", 0.0374, 0.2138, 0.8456], ["O", 0.8721, 0.9334, 0.8275], ["O", 0.1046, 0.9647, 0.6624], ["Si", 0.4973, 0.3941, 0.7843], ["Be", 0.0899, 0.165, 0.872], ["O", 0.8905, 0.9992, 0.6833], ["O", 0.4634, 0.7198, 0.7526], ["O", 0.8775, 0.0458, 0.7401], ["O", 0.0678, 0.6719, 0.9216], ["O", 0.8549, 0.6489, 0.9616], ["Si", 0.665, 0.0968, 0.6415], ["Be", 0.2027, 0.8042, 0.9358], ["O", 0.7817, 0.3867, 0.8055], ["O", 0.5293, 0.0465, 0.8787], ["O", 0.1989, 0.8644, 0.6229], ["O", 0.9175, 0.2993, 0.7663], ["Be", 0.8558, 0.9496, 0.8623], ["O", 0.0041, 0.4731, 0.9651], ["Si", 0.8788, 0.5832, 0.6927], ["O", 0.9909, 0.506, 0.6224], ["Be", 0.3383, 0.2203, 0.8969], ["O", 0.4051, 0.7286, 0.805], ["O", 0.4432, 0.3372, 0.6827], ["O", 0.6449, 0.9927, 0.9227], ["Be", 0.187, 0.4083, 0.7305], ["O", 0.9695, 0.8504, 0.7799], ["O", 0.6866, 0.7161, 0.6637], ["Be", 0.0299, 0.4861, 0.7592], ["Si", 0.7057, 0.6115, 0.6405], ["Si", 0.7998, 0.5261, 0.7869], ["O", 0.4846, 0.4746, 0.9648], ["O", 0.7881, 0.2353, 0.8944], ["Be", 0.4064, 0.5592, 0.948], ["O", 0.6813, 0.7897, 0.7889], ["O", 0.3968, 0.5401, 0.9163], ["O", 0.9924, 0.0066, 0.8803], ["O", 0.1278, 0.2185, 0.6687], ["Be", 0.1482, 0.3572, 0.6545], ["Be", 0.2718, 0.6863, 0.8546], ["Be", 0.828, 0.2765, 0.7957], ["O", 0.8055, 0.1548, 0.8152], ["O", 0.7021, 0.2372, 0.6625], ["Be", 0.6505, 0.3551, 0.8296], ["O", 0.1962, 0.7912, 0.7888], ["Be", 0.4895, 0.9577, 0.9366], ["Si", 0.3564, 0.9612, 0.8853], ["O", 0.6466, 0.9673, 0.6615], ["O", 0.8388, 0.6943, 0.6186], ["O", 0.3828, 0.2741, 0.7632], ["O", 0.1165, 0.4409, 0.9173]]}, "structure_after_r2scan": {"lattice_angstrom": [[9.228, 5.328, 0.0], [-9.228, 5.328, 0.0], [0.0, 0.0, 46.71]], "sites_fractional": [["Si", 0.9973, 0.5042, 0.5858], ["Si", 0.1722, 0.8389, 0.5872], ["Si", 0.995, 0.0074, 0.5887], ["Si", 0.1665, 0.3421, 0.5878], ["Si", 0.3314, 0.6701, 0.5882], ["Si", 0.3294, 0.1652, 0.5876], ["Si", 0.5096, 0.505, 0.5879], ["Si", 0.6638, 0.8332, 0.5851], ["Si", 0.5037, 0.0075, 0.5858], ["Si", 0.6707, 0.3391, 0.5851], ["Si", 0.8362, 0.6751, 0.5838], ["Si", 0.8289, 0.168, 0.5861], ["C", 0.1655, 0.67, 0.5734], ["C", 0.3352, 0.004, 0.573], ["C", 0.1648, 0.172, 0.5752], ["C", 0.3386, 0.5044, 0.5751], ["C", 0.4973, 0.8363, 0.5736], ["C", 0.4979, 0.3331, 0.5745], ["C", 0.6674, 0.6689, 0.5716], ["C", 0.8317, 0.0027, 0.5731], ["C", 0.6677, 0.1714, 0.5718], ["C", 0.8355, 0.5072, 0.5716], ["C", 0.0055, 0.8438, 0.5745], ["C", 0.9982, 0.3361, 0.5736], ["Si", 0.1664, 0.6674, 0.533], ["Si", 0.3338, 0.0006, 0.5328], ["Si", 0.166, 0.1676, 0.5337], ["Si", 0.3349, 0.5008, 0.5337], ["Si", 0.4988, 0.8334, 0.5331], ["Si", 0.4989, 0.3328, 0.5333], ["Si", 0.6659, 0.6663, 0.5321], ["Si", 0.8334, 0.0005, 0.5328], ["Si", 0.6668, 0.1672, 0.5322], ["Si", 0.8341, 0.5011, 0.532], ["Si", 0.0015, 0.836, 0.5332], ["Si", 0.9994, 0.3334, 0.533], ["C", 0.1667, 0.5, 0.5194], ["C", 0.3333, 0.8333, 0.5194], ["C", 0.1667, 1.0, 0.5194], ["C", 0.3333, 0.3333, 0.5194], ["C", 0.5, 0.6667, 0.5194], ["C", 0.5, 0.1667, 0.5194], ["C", 0.6667, 0.5, 0.5194], ["C", 0.8333, 0.8333, 0.5194], ["C", 0.6667, 1.0, 0.5194], ["C", 0.8333, 0.3333, 0.5194], ["C", 0.0, 0.6667, 0.5194], ["C", 0.0, 0.1667, 0.5194], ["Si", 0.1667, 0.5, 0.4789], ["Si", 0.3333, 0.8333, 0.4789], ["Si", 0.1667, 1.0, 0.4789], ["Si", 0.3333, 0.3333, 0.4789], ["Si", 0.5, 0.6667, 0.4789], ["Si", 0.5, 0.1667, 0.4789], ["Si", 0.6667, 0.5, 0.4789], ["Si", 0.8333, 0.8333, 0.4789], ["Si", 0.6667, 1.0, 0.4789], ["Si", 0.8333, 0.3333, 0.4789], ["Si", 0.0, 0.6667, 0.4789], ["Si", 0.0, 0.1667, 0.4789], ["C", 0.1667, 0.6667, 0.4654], ["C", 0.3333, 0.0, 0.4654], ["C", 0.1667, 0.1667, 0.4654], ["C", 0.3333, 0.5, 0.4654], ["C", 0.5, 0.8333, 0.4654], ["C", 0.5, 0.3333, 0.4654], ["C", 0.6667, 0.6667, 0.4654], ["C", 0.8333, 0.0, 0.4654], ["C", 0.6667, 0.1667, 0.4654], ["C", 0.8333, 0.5, 0.4654], ["C", 0.0, 0.8333, 0.4654], ["C", 0.0, 0.3333, 0.4654], ["Si", 0.1667, 0.6667, 0.425], ["Si", 0.3333, 0.0, 0.425], ["Si", 0.1667, 0.1667, 0.425], ["Si", 0.3333, 0.5, 0.425], ["Si", 0.5, 0.8333, 0.425], ["Si", 0.5, 0.3333, 0.425], ["Si", 0.6667, 0.6667, 0.425], ["Si", 0.8333, 0.0, 0.425], ["Si", 0.6667, 0.1667, 0.425], ["Si", 0.8333, 0.5, 0.425], ["Si", 0.0, 0.8333, 0.425], ["Si", 0.0, 0.3333, 0.425], ["C", 1.0, 0.5, 0.4116], ["C", 0.1667, 0.8333, 0.4116], ["C", 0.0, 0.0, 0.4116], ["C", 0.1667, 0.3333, 0.4116], ["C", 0.3333, 0.6667, 0.4116], ["C", 0.3333, 0.1667, 0.4116], ["C", 0.5, 0.5, 0.4116], ["C", 0.6667, 0.8333, 0.4116], ["C", 0.5, 1.0, 0.4116], ["C", 0.6667, 0.3333, 0.4116], ["C", 0.8333, 0.6667, 0.4116], ["C", 0.8333, 0.1667, 0.4116], ["Si", 1.0, 0.5, 0.3711], ["Si", 0.1667, 0.8333, 0.3711], ["Si", 0.0, 0.0, 0.3711], ["Si", 0.1667, 0.3333, 0.3711], ["Si", 0.3333, 0.6667, 0.3711], ["Si", 0.3333, 0.1667, 0.3711], ["Si", 0.5, 0.5, 0.3711], ["Si", 0.6667, 0.8333, 0.3711], ["Si", 0.5, 1.0, 0.3711], ["Si", 0.6667, 0.3333, 0.3711], ["Si", 0.8333, 0.6667, 0.3711], ["Si", 0.8333, 0.1667, 0.3711], ["C", 0.1667, 0.6667, 0.3576], ["C", 0.3333, 0.0, 0.3576], ["C", 0.1667, 0.1667, 0.3576], ["C", 0.3333, 0.5, 0.3576], ["C", 0.5, 0.8333, 0.3576], ["C", 0.5, 0.3333, 0.3576], ["C", 0.6667, 0.6667, 0.3576], ["C", 0.8333, 0.0, 0.3576], ["C", 0.6667, 0.1667, 0.3576], ["C", 0.8333, 0.5, 0.3576], ["C", 0.0, 0.8333, 0.3576], ["C", 0.0, 0.3333, 0.3576], ["H", 0.1667, 0.6667, 0.3347], ["H", 0.3333, 0.0, 0.3347], ["H", 0.1667, 0.1667, 0.3347], ["H", 0.3333, 0.5, 0.3347], ["H", 0.5, 0.8333, 0.3347], ["H", 0.5, 0.3333, 0.3347], ["H", 0.6667, 0.6667, 0.3347], ["H", 0.8333, 0.0, 0.3347], ["H", 0.6667, 0.1667, 0.3347], ["H", 0.8333, 0.5, 0.3347], ["H", 0.0, 0.8333, 0.3347], ["H", 0.0, 0.3333, 0.3347], ["Si", 0.0002, 0.4923, 0.9989], ["Si", 0.1709, 0.8313, 0.9986], ["Si", 0.9992, 0.9959, 0.0066], ["Si", 0.1644, 0.3316, 0.9999], ["Si", 0.3373, 0.6618, 0.999], ["Si", 0.334, 0.1627, 0.0012], ["Si", 0.4959, 0.4926, 0.001], ["Si", 0.6651, 0.83, 0.0002], ["Si", 0.499, 0.9962, 0.0003], ["Si", 0.6615, 0.3297, 0.9997], ["Si", 0.8353, 0.657, 0.9965], ["Si", 0.8317, 0.1642, 0.0005], ["C", 0.1681, 0.6631, 0.0122], ["C", 0.3327, 0.9969, 0.0139], ["C", 0.166, 0.1638, 0.0132], ["C", 0.3325, 0.4951, 0.0141], ["C", 0.5004, 0.83, 0.0138], ["C", 0.4983, 0.3303, 0.0149], ["C", 0.6681, 0.6621, 0.011], ["C", 0.8324, 0.9965, 0.0141], ["C", 0.6659, 0.1654, 0.0132], ["C", 0.8329, 0.4949, 0.0123], ["C", 0.9986, 0.8273, 0.0118], ["C", 0.998, 0.3274, 0.0142], ["Si", 0.1676, 0.6661, 0.0529], ["Si", 0.3335, 0.9992, 0.0538], ["Si", 0.1669, 0.1669, 0.0545], ["Si", 0.3329, 0.4994, 0.054], ["Si", 0.4994, 0.8322, 0.0538], ["Si", 0.5, 0.3328, 0.0544], ["Si", 0.6668, 0.6652, 0.053], ["Si", 0.8329, 0.9998, 0.0548], ["Si", 0.6667, 0.1674, 0.0536], ["Si", 0.8329, 0.4988, 0.0531], ["Si", 0.9994, 0.8313, 0.0539], ["Si", 0.9994, 0.3328, 0.0539], ["C", 0.1667, 0.5, 0.0673], ["C", 0.3333, 0.8333, 0.0673], ["C", 0.1667, 1.0, 0.0673], ["C", 0.3333, 0.3333, 0.0673], ["C", 0.5, 0.6667, 0.0673], ["C", 0.5, 0.1667, 0.0673], ["C", 0.6667, 0.5, 0.0673], ["C", 0.8333, 0.8333, 0.0673], ["C", 0.6667, 1.0, 0.0673], ["C", 0.8333, 0.3333, 0.0673], ["C", 0.0, 0.6667, 0.0673], ["C", 0.0, 0.1667, 0.0673], ["Si", 0.1667, 0.5, 0.1078], ["Si", 0.3333, 0.8333, 0.1078], ["Si", 0.1667, 1.0, 0.1078], ["Si", 0.3333, 0.3333, 0.1078], ["Si", 0.5, 0.6667, 0.1078], ["Si", 0.5, 0.1667, 0.1078], ["Si", 0.6667, 0.5, 0.1078], ["Si", 0.8333, 0.8333, 0.1078], ["Si", 0.6667, 1.0, 0.1078], ["Si", 0.8333, 0.3333, 0.1078], ["Si", 0.0, 0.6667, 0.1078], ["Si", 0.0, 0.1667, 0.1078], ["C", 0.1667, 0.6667, 0.1213], ["C", 0.3333, 0.0, 0.1213], ["C", 0.1667, 0.1667, 0.1213], ["C", 0.3333, 0.5, 0.1213], ["C", 0.5, 0.8333, 0.1213], ["C", 0.5, 0.3333, 0.1213], ["C", 0.6667, 0.6667, 0.1213], ["C", 0.8333, 0.0, 0.1213], ["C", 0.6667, 0.1667, 0.1213], ["C", 0.8333, 0.5, 0.1213], ["C", 0.0, 0.8333, 0.1213], ["C", 0.0, 0.3333, 0.1213], ["Si", 0.1667, 0.6667, 0.1617], ["Si", 0.3333, 0.0, 0.1617], ["Si", 0.1667, 0.1667, 0.1617], ["Si", 0.3333, 0.5, 0.1617], ["Si", 0.5, 0.8333, 0.1617], ["Si", 0.5, 0.3333, 0.1617], ["Si", 0.6667, 0.6667, 0.1617], ["Si", 0.8333, 0.0, 0.1617], ["Si", 0.6667, 0.1667, 0.1617], ["Si", 0.8333, 0.5, 0.1617], ["Si", 0.0, 0.8333, 0.1617], ["Si", 0.0, 0.3333, 0.1617], ["C", 1.0, 0.5, 0.1751], ["C", 0.1667, 0.8333, 0.1751], ["C", 0.0, 0.0, 0.1751], ["C", 0.1667, 0.3333, 0.1751], ["C", 0.3333, 0.6667, 0.1751], ["C", 0.3333, 0.1667, 0.1751], ["C", 0.5, 0.5, 0.1751], ["C", 0.6667, 0.8333, 0.1751], ["C", 0.5, 1.0, 0.1751], ["C", 0.6667, 0.3333, 0.1751], ["C", 0.8333, 0.6667, 0.1751], ["C", 0.8333, 0.1667, 0.1751], ["Si", 1.0, 0.5, 0.2156], ["Si", 0.1667, 0.8333, 0.2156], ["Si", 0.0, 0.0, 0.2156], ["Si", 0.1667, 0.3333, 0.2156], ["Si", 0.3333, 0.6667, 0.2156], ["Si", 0.3333, 0.1667, 0.2156], ["Si", 0.5, 0.5, 0.2156], ["Si", 0.6667, 0.8333, 0.2156], ["Si", 0.5, 1.0, 0.2156], ["Si", 0.6667, 0.3333, 0.2156], ["Si", 0.8333, 0.6667, 0.2156], ["Si", 0.8333, 0.1667, 0.2156], ["C", 0.1667, 0.6667, 0.2291], ["C", 0.3333, 0.0, 0.2291], ["C", 0.1667, 0.1667, 0.2291], ["C", 0.3333, 0.5, 0.2291], ["C", 0.5, 0.8333, 0.2291], ["C", 0.5, 0.3333, 0.2291], ["C", 0.6667, 0.6667, 0.2291], ["C", 0.8333, 0.0, 0.2291], ["C", 0.6667, 0.1667, 0.2291], ["C", 0.8333, 0.5, 0.2291], ["C", 0.0, 0.8333, 0.2291], ["C", 0.0, 0.3333, 0.2291], ["H", 0.1667, 0.6667, 0.252], ["H", 0.3333, 0.0, 0.252], ["H", 0.1667, 0.1667, 0.252], ["H", 0.3333, 0.5, 0.252], ["H", 0.5, 0.8333, 0.252], ["H", 0.5, 0.3333, 0.252], ["H", 0.6667, 0.6667, 0.252], ["H", 0.8333, 0.0, 0.252], ["H", 0.6667, 0.1667, 0.252], ["H", 0.8333, 0.5, 0.252], ["H", 0.0, 0.8333, 0.252], ["H", 0.0, 0.3333, 0.252], ["O", 0.1458, 0.4819, 0.6671], ["O", 0.804, 0.4075, 0.706], ["O", 0.5094, 0.3197, 0.8151], ["Si", 0.791, 0.0069, 0.7086], ["O", 0.6859, 0.3589, 0.8608], ["Si", 0.482, 0.3186, 0.9507], ["O", 0.9979, 0.1076, 0.7901], ["O", 0.7921, 0.6211, 0.8109], ["Si", 0.7034, 0.2392, 0.6975], ["O", 0.1596, 0.5121, 0.7768], ["Si", 0.4036, 0.1599, 0.6948], ["O", 0.3439, 0.1829, 0.9666], ["O", 0.7936, 0.5325, 0.66], ["O", 0.9712, 0.471, 0.8752], ["O", 0.8019, 0.4711, 0.9134], ["O", 0.4607, 0.3009, 0.9177], ["O", 0.9784, 0.0241, 0.6243], ["Si", 0.2449, 0.4349, 0.8985], ["O", 0.1245, 0.2412, 0.7453], ["Si", 0.2475, 0.9946, 0.6434], ["Si", 0.1593, 0.5717, 0.6968], ["Si", 0.9657, 0.1624, 0.7606], ["Be", 0.9349, 0.9156, 0.9096], ["Be", 0.8355, 0.4485, 0.6351], ["O", 0.2824, 0.3942, 0.7075], ["O", 0.1633, 0.3387, 0.9655], ["O", 0.2194, 0.272, 0.8899], ["Si", 0.7965, 0.3776, 0.8848], ["Be", 0.0424, 0.7427, 0.7779], ["Be", 0.4373, 0.4434, 0.7002], ["O", 0.8076, 0.1583, 0.6213], ["Si", 0.8261, 0.7848, 0.801], ["O", 0.5201, 0.0305, 0.6208], ["O", 0.6377, 0.8558, 0.7108], ["O", 0.1497, 0.5889, 0.8298], ["Si", 0.6769, 0.0516, 0.8888], ["O", 0.9062, 0.0035, 0.9319], ["O", 0.8229, 0.1421, 0.9657], ["O", 0.0924, 0.4659, 0.7246], ["O", 0.2954, 0.061, 0.8863], ["O", 0.2775, 0.807, 0.8664], ["Be", 0.6543, 0.8315, 0.6497], ["O", 0.1559, 0.3678, 0.6223], ["O", 0.3446, 0.8852, 0.9194], ["O", 0.3055, 0.1374, 0.6227], ["O", 0.8773, 0.7546, 0.9115], ["O", 0.6986, 0.3598, 0.6188], ["Si", 0.0134, 0.0383, 0.6584], ["Be", 0.0516, 0.53, 0.9052], ["O", 0.6582, 0.8163, 0.6187], ["O", 0.7824, 0.153, 0.7079], ["Si", 0.2229, 0.649, 0.7977], ["O", 0.0502, 0.637, 0.6912], ["O", 0.5511, 0.5141, 0.6232], ["Si", 0.9193, 0.0931, 0.8204], ["O", 0.7337, 0.9628, 0.8716], ["O", 0.4994, 0.995, 0.9665], ["O", 0.9391, 0.5648, 0.7685], ["Be", 0.2479, 0.1931, 0.7442], ["O", 0.5389, 0.5985, 0.7086], ["O", 0.3645, 0.0408, 0.6695], ["Si", 0.4991, 0.6705, 0.7844], ["Be", 0.0825, 0.4718, 0.8533], ["O", 0.4485, 0.5025, 0.7878], ["Be", 0.0815, 0.4028, 0.9502], ["O", 0.6293, 0.332, 0.9651], ["O", 0.1712, 0.839, 0.9647], ["O", 0.2332, 0.52, 0.8699], ["O", 0.3019, 0.6559, 0.6222], ["O", 0.3587, 0.6504, 0.9649], ["O", 0.8236, 0.6716, 0.7076], ["Be", 0.6995, 0.6873, 0.6969], ["O", 0.2578, 0.13, 0.7134], ["O", 0.3347, 0.687, 0.7026], ["Si", 0.4832, 0.7123, 0.7187], ["Be", 0.1568, 0.5345, 0.6335], ["Si", 0.8923, 0.634, 0.9279], ["Be", 0.2421, 0.2472, 0.6929], ["Si", 0.77, 0.9967, 0.9462], ["O", 0.5426, 0.1737, 0.7116], ["O", 0.6799, 0.8506, 0.9656], ["O", 0.6463, 0.4494, 0.7674], ["O", 0.0278, 0.1909, 0.8454], ["O", 0.8628, 0.9121, 0.8278], ["O", 0.102, 0.9546, 0.6623], ["Si", 0.4864, 0.3718, 0.7845], ["Be", 0.0847, 0.1481, 0.8718], ["O", 0.8882, 0.9904, 0.6829], ["O", 0.4608, 0.7025, 0.7522], ["O", 0.8659, 0.0256, 0.7399], ["O", 0.0619, 0.6635, 0.9216], ["O", 0.8502, 0.6422, 0.9619], ["Si", 0.662, 0.0886, 0.6415], ["Be", 0.1973, 0.7951, 0.936], ["O", 0.7712, 0.3645, 0.8058], ["O", 0.5252, 0.0309, 0.8785], ["O", 0.1958, 0.8558, 0.6225], ["O", 0.908, 0.2792, 0.7665], ["Be", 0.852, 0.9331, 0.8628], ["O", 0.0016, 0.4697, 0.9651], ["Si", 0.8738, 0.5704, 0.6931], ["O", 0.9937, 0.5044, 0.6221], ["Be", 0.3338, 0.2099, 0.8975], ["O", 0.398, 0.7096, 0.8044], ["O", 0.435, 0.3183, 0.6827], ["O", 0.642, 0.9834, 0.923], ["Be", 0.1781, 0.3867, 0.7303], ["O", 0.9608, 0.829, 0.7802], ["O", 0.687, 0.7097, 0.6638], ["Be", 0.0201, 0.464, 0.7598], ["Si", 0.7041, 0.6045, 0.6405], ["Si", 0.789, 0.5034, 0.787], ["O", 0.4813, 0.4707, 0.9646], ["O", 0.7834, 0.2232, 0.8942], ["Be", 0.3997, 0.5517, 0.948], ["O", 0.674, 0.7694, 0.7892], ["O", 0.3871, 0.528, 0.9164], ["O", 0.9899, 0.9892, 0.8804], ["O", 0.1269, 0.2082, 0.6682], ["Be", 0.145, 0.3459, 0.6541], ["Be", 0.2638, 0.6732, 0.8549], ["Be", 0.8161, 0.2535, 0.7958], ["O", 0.7943, 0.1311, 0.8149], ["O", 0.6901, 0.2221, 0.6631], ["Be", 0.6416, 0.3364, 0.83], ["O", 0.1899, 0.7726, 0.7872], ["Be", 0.4859, 0.9446, 0.937], ["Si", 0.3529, 0.9486, 0.8857], ["O", 0.6458, 0.9594, 0.6614], ["O", 0.8374, 0.6852, 0.6187], ["O", 0.3693, 0.2504, 0.764], ["O", 0.1074, 0.4289, 0.9172]]}, "definitions": "The barrier for holes is the channel's valence edge less the insulator's, and that for electrons is the insulator's conduction edge less the channel's. By our own rule, the glass's valence edge passes over one filled level for every 20 anions, which in oxides usually puts it 0.2 to 0.7 eV under the highest, and with nitrogen can put it further. Its conduction edge passes over up to as many empty levels that are spread over fewer than ten atoms.", "run_times": ["r²SCAN and HSE06 on the channel's crystal (8 atoms): 8 s on 16 vCPUs (Intel Xeon).", "melt, quench and vibrations of the glass with PET-MAD, 6 runs (130 atoms): 3,384 to 3,526 s each on 4 vCPUs (AMD EPYC).", "r²SCAN relaxation of the glass in the DFT code, 6 runs (130 atoms): 120 to 765 s each on 16 vCPUs (AMD EPYC, Intel Xeon).", "levels of the glass in the DFT code, once with HSE06 and twice with dielectric-dependent PBE0, 6 runs (130 atoms): 273 to 659 s each on 16 vCPUs (AMD EPYC, Intel Xeon).", "melt and quench of the insulator on the channel with PET-MAD, 10 runs (300 atoms): 1,298 to 2,126 s each on 16 vCPUs (AMD EPYC).", "r²SCAN relaxation of the stack in the DFT code, 10 runs (396 atoms): 150 to 310 s each on 16 vCPUs (AMD EPYC, Intel Xeon)."]}